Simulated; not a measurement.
{"material": "amorphous SiO₂/largely crystalline HfO₂ with an oxide layer of 50% Pr and 50% Zr", "family": "dipole layers between amorphous silica and largely crystalline hafnia", "design": {"dopant": "Zr", "codopant": "Pr", "share": 50}, "added_cations_1e14_per_cm2": {"Pr": 3.63, "Zr": 3.63}, "method": "Learned potentials made this structure. NEP89 quenched the two films, and PET-MAD relaxed them, and then, with every mass set to 25 u, melted the middle of the stack at 5000 K, held it at 3200 K for 4.5 ps, cooled it to 1400 K in 9 ps and then to 100 K, and relaxed it. r²SCAN in our DFT code at 500 eV (PAW, Γ point, dipole correction) then relaxed it for up to 12 steps, towards 0.12 eV/Å. Atoms tagged 0 stayed where the potentials put them, and those tagged 2 moved as one body. The undoped stacks' and crystalline oxides' values were calculated beforehand in our DFT code, with the same PAW files. A threshold shift is the vacuum step of a blank, which is the same stack with a layer of HfO₂, less this stack's. The learned potential is poor for open 4f shells, so it melted La in place of Pr, and only the DFT relaxation tells the two apart. There Pr is trivalent, with its 4f electrons held in the core, so their levels are left out of the gap.", "check_against_measurements": "This method missed its check: for six elements, differences between mean shifts were 0.32 V off, where 0.25 was allowed and predicting no change gives 0.44. That supports a large change's direction, and not its size. The other quantities are unchecked. No measured shift was compared for Pr. No measured shift was compared for Zr.", "limits": "There is no silicon channel, gate metal or fixed charge, and the layer was put at the interface by hand. The potentials have no explicit long-range electrostatics. PET-MAD's energies favour large dipoles more than r²SCAN's do, so it probably exaggerates differences between layers. The slab's free faces can set its gap. The melt's height is fixed by an assumed volume for each oxide, which the added thickness mostly repeats.", "note": "This is one small glass. Its step scatters from glass to glass by 0.6 to 1.2 V, depending on the layer, so only the mean of many is a prediction. A state's shares are as our DFT code divides it among the atoms, and another division would give other shares.", "caution": "Some of these results are doubtful; see the notes after them.", "zero_of_the_shifts": "The blank only adds HfO₂ to HfO₂, which should shift nothing, yet its vacuum step lies 0.26 ± 0.05 V from that of the stack with no layer, for an unknown cause. So the zero of these shifts is unsure by about that much, and those from the blank were mostly more negative than the measured ones.", "threshold_shift_of_all_cells_V": {"mean": -0.477, "standard_error": 0.066, "cells": 127, "mean_from_the_stack_with_no_layer": -0.214}, "r2SCAN": {"vacuum_step_hafnia_less_silica_eV": -2.016, "slab_gap_eV": 3.817, "highest_filled_state_shares": {"O": 0.95, "Si": 0.03, "Hf": 0.0, "Zr": 0.0, "Pr": 0.01}, "lowest_empty_state_shares": {"O": 0.4, "Si": 0.0, "Hf": 0.57, "Zr": 0.02, "Pr": 0.0}, "threshold_shift_V": 0.678, "largest_force_left_eV_per_angstrom": 0.048, "dopants": {"Pr": {"effective_coordination_number": 5.62, "oxygen_bond_angstrom": 2.425, "share_of_its_oxygens_on_Si": 0.5, "share_of_its_oxygens_on_Hf": 0.5}, "Zr": {"effective_coordination_number": 5.12, "oxygen_bond_angstrom": 2.083, "share_of_its_oxygens_on_Si": 0.12, "share_of_its_oxygens_on_Hf": 0.71}}, "Si_O_Si_bridges": 42, "oxygens_on_one_Si": 12, "O_O_bonds": 0}, "structure_from_the_learned_potentials": {"cell_angstrom": [10.5, 10.5, 30.0], "elements": "O Si O O O O Si O O O Si O O O Si O O Si O Si O Si O O O Si O Si Si O Si Si O O O O Si O O O O O Si O O O O O Si Si Si Si O O O O O O O O Si O O Si Si Si O O Si O Si O Hf O O O Hf Hf Hf O O O Hf Hf O O O Hf Hf O O Hf O O O O Hf O O Hf Hf Hf O O O O O O Hf O Hf O O O O O Hf O Hf Hf O Hf O Hf O O O O O O Hf O Hf O O O O O Hf Hf O O O O Zr Pr O O O Pr Zr O O Pr O Pr O O O O O O Zr O Zr O", "tags": "1010111101100101101110101000101111011100001000010010101001000001011011002222222111221221121211111221122211222111212121212121212122112212121112111111111111111111111111", "positions_angstrom": [[3.57, 8.001, 18.43], [9.276, 6.598, 9.091], [2.47, 0.341, 11.388], [2.996, 5.014, 5.374], [7.446, 3.35, 13.814], [8.011, 8.663, 12.398], [7.289, 4.976, 13.759], [10.272, 7.374, 12.217], [1.563, 6.036, 7.105], [8.66, 6.304, 10.551], [0.927, 0.729, 11.958], [9.256, 2.443, 7.658], [2.486, 1.594, 9.098], [5.425, 1.844, 13.534], [8.118, 1.306, 7.547], [10.367, 9.989, 11.874], [3.706, 5.945, 11.988], [5.619, 5.34, 8.645], [4.85, 1.238, 10.405], [3.39, 0.623, 10.063], [8.012, 0.862, 13.751], [3.418, 9.474, 7.628], [3.882, 1.451, 15.709], [8.483, 7.932, 8.572], [0.603, 4.844, 16.345], [4.455, 5.193, 6.077], [5.246, 6.572, 5.714], [1.819, 4.564, 6.441], [6.482, 8.915, 11.9], [4.248, 5.209, 7.735], [1.563, 0.841, 17.365], [0.763, 3.505, 10.602], [9.039, 2.52, 16.645], [10.287, 4.597, 11.31], [0.328, 7.123, 9.037], [5.846, 7.497, 11.403], [9.593, 8.78, 12.688], [2.232, 3.86, 11.267], [0.644, 3.569, 8.946], [4.739, 2.2, 7.791], [10.146, 8.079, 6.663], [4.772, 8.794, 7.052], [9.561, 5.948, 11.875], [6.522, 4.073, 8.126], [7.016, 1.912, 6.513], [3.622, 9.763, 9.231], [6.17, 6.789, 8.173], [7.119, 1.898, 11.485], [5.922, 2.996, 7.035], [5.887, 7.631, 6.799], [6.487, 0.959, 10.323], [8.675, 8.676, 7.147], [9.768, 9.029, 14.297], [8.685, 10.321, 7.196], [0.375, 1.997, 11.097], [0.257, 4.085, 6.338], [2.465, 3.141, 6.962], [6.077, 5.202, 12.709], [2.119, 8.528, 7.481], [7.323, 1.287, 8.962], [10.026, 3.853, 7.792], [3.101, 0.407, 6.895], [5.366, 3.873, 5.775], [5.271, 6.025, 11.589], [0.922, 7.451, 7.544], [6.998, 1.903, 13.112], [0.401, 1.146, 18.517], [9.201, 5.213, 8.192], [2.642, 4.835, 12.52], [5.41, 5.211, 10.203], [3.167, 1.871, 7.643], [7.318, 8.254, 6.309], [9.832, 2.43, 23.097], [8.477, 9.433, 24.557], [3.226, 5.929, 24.567], [8.477, 5.929, 24.558], [9.845, 5.928, 23.09], [7.175, 4.177, 24.196], [9.844, 9.43, 23.088], [9.731, 6.107, 20.974], [2.995, 0.687, 18.165], [1.343, 10.03, 16.434], [1.93, 7.679, 24.197], [7.182, 7.68, 24.188], [8.801, 4.178, 18.453], [8.418, 0.693, 22.607], [6.027, 2.431, 24.625], [1.921, 5.576, 15.122], [7.54, 7.384, 20.664], [3.168, 4.172, 22.616], [7.194, 5.383, 20.547], [1.922, 0.681, 24.204], [3.506, 6.353, 16.119], [2.005, 6.544, 20.345], [4.84, 2.294, 21.025], [7.93, 0.873, 18.915], [4.826, 0.327, 17.104], [0.774, 2.43, 24.626], [5.697, 4.177, 22.812], [3.452, 0.685, 20.276], [2.258, 4.406, 20.539], [4.592, 5.93, 23.094], [0.449, 4.177, 22.814], [6.037, 5.935, 24.617], [6.712, 5.396, 15.207], [9.736, 2.396, 21.022], [3.181, 7.682, 22.612], [5.696, 0.684, 22.812], [4.58, 2.431, 23.103], [3.598, 4.048, 19.276], [0.086, 3.461, 17.585], [4.455, 5.751, 21.027], [6.038, 9.428, 24.618], [8.167, 7.524, 16.777], [5.707, 7.681, 22.8], [8.842, 7.802, 19.262], [7.175, 0.682, 24.195], [4.454, 9.487, 21.02], [4.592, 9.431, 23.096], [0.411, 0.789, 20.475], [3.218, 2.432, 24.585], [3.934, 7.622, 20.299], [8.419, 4.17, 22.608], [8.973, 4.245, 20.421], [0.785, 5.933, 24.621], [1.318, 2.193, 16.507], [3.226, 9.432, 24.568], [2.009, 2.089, 20.664], [0.448, 0.684, 22.813], [3.167, 0.693, 22.618], [5.521, 4.175, 20.036], [1.189, 7.413, 15.398], [1.924, 4.177, 24.203], [8.469, 2.431, 24.576], [0.579, 4.163, 19.491], [0.459, 7.68, 22.804], [5.263, 0.711, 19.155], [8.432, 7.682, 22.603], [6.664, 0.87, 20.581], [7.483, 2.648, 17.931], [10.008, 9.478, 20.965], [0.784, 9.427, 24.619], [1.892, 9.815, 20.242], [0.685, 7.947, 18.008], [2.566, 8.213, 16.745], [9.833, 0.96, 15.011], [7.194, 2.869, 20.138], [8.662, 5.615, 13.195], [3.231, 4.196, 13.94], [5.92, 6.785, 17.039], [7.865, 9.401, 18.26], [5.856, 7.348, 19.51], [1.24, 1.024, 13.502], [5.041, 3.34, 15.278], [9.201, 9.966, 16.877], [3.729, 0.173, 13.801], [6.168, 9.261, 17.322], [6.028, 4.194, 18.075], [7.198, 9.455, 20.467], [5.465, 9.525, 12.966], [6.645, 9.877, 10.59], [6.256, 1.713, 16.666], [9.896, 8.213, 16.211], [1.373, 5.578, 13.195], [0.396, 7.82, 19.974], [3.978, 9.326, 15.888]]}, "structure_after_r2SCAN": {"cell_angstrom": [10.5, 10.5, 30.0], "elements": "O Si O O O O Si O O O Si O O O Si O O Si O Si O Si O O O Si O Si Si O Si Si O O O O Si O O O O O Si O O O O O Si Si Si Si O O O O O O O O Si O O Si Si Si O O Si O Si O Hf O O O Hf Hf Hf O O O Hf Hf O O O Hf Hf O O Hf O O O O Hf O O Hf Hf Hf O O O O O O Hf O Hf O O O O O Hf O Hf Hf O Hf O Hf O O O O O O Hf O Hf O O O O O Hf Hf O O O O Zr Pr O O O Pr Zr O O Pr O Pr O O O O O O Zr O Zr O", "tags": "1010111101100101101110101000101111011100001000010010101001000001011011002222222111221221121211111221122211222111212121212121212122112212121112111111111111111111111111", "positions_angstrom": [[3.962, 7.881, 18.304], [9.276, 6.598, 9.091], [2.55, 0.335, 11.399], [2.996, 5.014, 5.374], [7.442, 3.414, 13.778], [8.095, 8.638, 12.417], [7.379, 5.046, 13.728], [10.366, 7.376, 12.164], [1.563, 6.036, 7.105], [8.693, 6.292, 10.56], [1.016, 0.727, 11.961], [9.256, 2.443, 7.658], [2.486, 1.594, 9.098], [5.565, 1.787, 13.505], [8.118, 1.306, 7.547], [10.449, 9.994, 11.865], [3.777, 6.022, 11.942], [5.619, 5.34, 8.645], [4.88, 1.245, 10.403], [3.423, 0.632, 10.051], [8.226, 0.963, 13.647], [3.418, 9.474, 7.628], [4.072, 1.466, 15.697], [8.483, 7.932, 8.572], [0.898, 4.853, 16.32], [4.455, 5.193, 6.077], [5.246, 6.572, 5.714], [1.819, 4.564, 6.441], [6.566, 8.922, 11.914], [4.248, 5.209, 7.735], [1.86, 0.813, 17.259], [0.832, 3.511, 10.587], [9.309, 2.526, 16.537], [10.363, 4.6, 11.3], [0.328, 7.123, 9.037], [5.926, 7.554, 11.289], [9.684, 8.77, 12.667], [2.325, 3.888, 11.19], [0.644, 3.569, 8.946], [4.739, 2.2, 7.791], [10.146, 8.079, 6.663], [4.772, 8.794, 7.052], [9.643, 5.951, 11.849], [6.522, 4.073, 8.126], [7.016, 1.912, 6.513], [3.622, 9.763, 9.231], [6.17, 6.789, 8.173], [7.165, 2.005, 11.435], [5.922, 2.996, 7.035], [5.887, 7.631, 6.799], [6.522, 1.002, 10.336], [8.675, 8.676, 7.147], [9.92, 8.989, 14.274], [8.685, 10.321, 7.196], [0.473, 2.007, 11.119], [0.257, 4.085, 6.338], [2.465, 3.141, 6.962], [6.175, 5.349, 12.699], [2.119, 8.528, 7.481], [7.323, 1.287, 8.962], [10.026, 3.853, 7.792], [3.101, 0.407, 6.895], [5.366, 3.873, 5.775], [5.345, 6.098, 11.547], [0.922, 7.451, 7.544], [7.126, 1.94, 13.06], [0.723, 1.124, 18.44], [9.201, 5.213, 8.192], [2.759, 4.852, 12.444], [5.454, 5.208, 10.207], [3.167, 1.871, 7.643], [7.318, 8.254, 6.309], [10.233, 2.403, 23.016], [8.878, 9.406, 24.477], [3.628, 5.902, 24.487], [8.878, 5.902, 24.478], [10.246, 5.901, 23.01], [7.576, 4.15, 24.116], [10.246, 9.404, 23.008], [10.137, 6.062, 20.903], [3.28, 0.652, 18.084], [1.62, 9.996, 16.343], [2.331, 7.652, 24.117], [7.583, 7.653, 24.108], [9.125, 4.146, 18.382], [8.82, 0.666, 22.527], [6.428, 2.405, 24.545], [2.162, 5.574, 15.046], [7.912, 7.364, 20.601], [3.57, 4.145, 22.536], [7.573, 5.372, 20.492], [2.323, 0.654, 24.124], [3.775, 6.32, 16.015], [2.384, 6.511, 20.269], [5.213, 2.253, 20.953], [8.2, 0.857, 18.786], [5.114, 0.353, 17.005], [1.176, 2.403, 24.546], [6.099, 4.15, 22.732], [3.79, 0.653, 20.195], [2.573, 4.358, 20.468], [4.994, 5.903, 23.014], [0.85, 4.15, 22.734], [6.438, 5.908, 24.536], [6.836, 5.434, 15.192], [10.1, 2.365, 20.944], [3.582, 7.655, 22.532], [6.098, 0.657, 22.732], [4.981, 2.404, 23.023], [3.94, 4.02, 19.245], [0.38, 3.424, 17.494], [4.879, 5.772, 20.951], [6.439, 9.401, 24.538], [8.443, 7.515, 16.775], [6.108, 7.654, 22.72], [9.22, 7.785, 19.223], [7.576, 0.656, 24.115], [4.83, 9.462, 20.934], [4.993, 9.404, 23.016], [0.75, 0.758, 20.389], [3.619, 2.406, 24.505], [4.316, 7.601, 20.196], [8.82, 4.144, 22.528], [9.335, 4.216, 20.334], [1.186, 5.906, 24.541], [1.554, 2.143, 16.386], [3.627, 9.406, 24.488], [2.357, 2.05, 20.605], [0.85, 0.657, 22.733], [3.568, 0.666, 22.537], [5.885, 4.173, 19.973], [1.465, 7.416, 15.32], [2.325, 4.15, 24.123], [8.87, 2.405, 24.496], [0.928, 4.111, 19.388], [0.86, 7.653, 22.724], [5.564, 0.695, 19.058], [8.833, 7.655, 22.523], [6.991, 0.86, 20.474], [7.768, 2.656, 17.827], [10.376, 9.453, 20.903], [1.186, 9.4, 24.539], [2.248, 9.772, 20.153], [1.04, 7.913, 17.946], [2.847, 8.187, 16.675], [10.018, 0.894, 14.995], [7.541, 2.855, 20.052], [8.784, 5.617, 13.195], [3.416, 4.196, 13.827], [6.108, 6.858, 16.953], [8.134, 9.345, 18.202], [6.261, 7.368, 19.401], [1.363, 1.002, 13.502], [5.242, 3.364, 15.18], [9.514, 9.925, 16.864], [3.836, 0.196, 13.794], [6.466, 9.296, 17.196], [6.355, 4.238, 18.035], [7.558, 9.45, 20.378], [5.553, 9.449, 13.019], [6.741, 9.948, 10.666], [6.499, 1.782, 16.566], [10.169, 8.173, 16.176], [1.492, 5.555, 13.16], [0.767, 7.789, 19.909], [4.231, 9.329, 15.824]]}, "notes_on_the_results": {"known_limit": "Where our DFT code holds a lanthanide's 4f shell in the core, it uses pslibrary's PAW files with an added f projector. That projector was set by agreement with VASP, so a repeat in VASP isn't wholly independent. "}, "run_times": ["melt and quench of 2 cells with the learned potential PET-MAD, 64 runs (166 atoms): 2,256 to 5,454 s each on 4 vCPUs (AMD EPYC, Intel Xeon).", "r²SCAN relaxation in our DFT code, 128 runs (166 atoms): 138 to 1,035 s each on 16 vCPUs (AMD EPYC, Intel Xeon).", "HSE06 single point in our DFT code, 4 runs (166 atoms): 427 to 1,024 s each on 16 vCPUs (AMD EPYC, Intel Xeon)."]}